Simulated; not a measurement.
{"formula": "Rb2KMoO4", "space_group": "C2", "property": "refractive index and optical absorption", "method": {"name": "r²SCAN+U by independent particles, moved to HSE06's gap, without excitons, local fields, phonons or spin–orbit coupling", "program": "dft", "known_error": "We have no test on magnets, and in our tests on 54 other crystals with direct gaps over 1.2 eV, it missed the refractive index measured below the gap by 3% on average."}, "notes": ["In a magnet one shift for all transitions is crude, and those within an ion's own shell, which colour many such crystals, are missing.", "The onsets share the error of HSE06's gap. In our one test on a magnet of a 4d or 5d metal HSE06's gap was about 2 eV wider than the measured one, and in 44 magnetic insulators of 3d metals it missed by 0.7 eV on average.", "The remaining notes are on the crystal's structure and ground state.", "The gap in r²SCAN+U may be too narrow, but a U on Mo or W can also open a gap in a crystal that is really a metal.", "r²SCAN+U can choose the wrong magnetic order, or give one to a crystal that really has none.", "A U can give moments to a compound with one d electron that really has none, as it does the metal SrVO₃, and VO₂, whose ions really pair."], "caution": "Some of these results are doubtful; see the notes after them.", "values": {"refractive_index_at_long_wavelengths": 1.79, "electronic_permittivity": 3.21, "refractive_index_at_589_nm": 1.86, "refractive_index_at_589_nm_by_polarisation": {"along b": 1.82, "along a": 1.84, "perpendicular to the ab plane": 1.9}, "birefringence_at_long_wavelengths": 0.069, "birefringence_at_589_nm": 0.078, "abbe_number": null, "onset_of_direct_absorption_at_1_per_μm_eV": 2.59, "onset_above_band_gap_eV": 0.61, "onset_of_direct_absorption_at_10_per_μm_eV": 5.18, "direct_absorption_at_589_nm_per_μm": 0.091, "efficiency_of_an_ideal_solar_cell_0.5_μm_thick_by_direct_absorption_percent": 9.9}, "structure": {"cell": {"a": 8.453, "b": 7.445, "c": 6.655, "beta": 129.2}, "sites": [["Rb", "2a", 0, 0, 0], ["Rb", "2b", 0, 0.789, 0.5], ["K", "2a", 0, 0.5021, 0], ["Mo", "2b", 0, 0.3044, 0.5], ["O", "4c", 0.1727, 0.2038, 0.8269], ["O", "4c", 0.1755, 0.4363, 0.4844]], "relaxed_in": "r²SCAN+U (U = 2.7 eV on Mo)", "starting_structure": "a calculated one from the Alexandria database"}, "ground_state": {"method": "r²SCAN+U", "program": "dft", "energy_above_hull_meV_per_atom": 18, "magnetic_order": "antiferromagnetic", "kind_of_order_is_decided_in_this_method": false}, "notes_on_the_results": {"notes": ["Every transition is moved up by 0.31 eV, which makes the least direct gap 2.06 eV, as in HSE06. The band gap in HSE06 is 1.97 eV, and without phonons nothing is absorbed between the two.", "The transition across r²SCAN+U's least direct gap is weak: its Kane energy 2|p|²/m is 0.01 eV, as a mean over polarisations. No transition at that point up to 3.0 eV higher has a mean Kane energy of 1 eV.", "Direct absorption that is under 1 per μm, but can still matter in a thick piece, begins at the least direct gap of 2.06 eV.", "Some polarisation reaches 1 per μm at 2.44 eV, and at 2.75 eV all of them do, a spread of 0.32 eV. The first polarisation lies perpendicular to the ab plane and the last at 9° from a, 81° apart.", "Up to 9 eV, the mean ε₂, smoothed by 0.1 eV, has 5 peaks, of which the lowest in energy and the most prominent are 0.40 at 3.9 eV, 3.1 at 5.8 eV, 2.8 at 6.5 eV and 4.3 at 7.5 eV.", "Light of 589 nm lies above the direct gap, so the index there is the real part of a complex one, which we haven't tested and which can change fast with the wavelength. The mean index rises by 0.0506 from 656 to 486 nm, for an Abbe number of 16.9, which doesn't count, since the crystal absorbs at or near those wavelengths.", "Sunlight (AM1.5G) offers 15.2 mA/cm² above the band gap of 1.97 eV, of which a film 500 nm thick on a mirror, with no reflection at its front, absorbs 6.5 by direct transitions. With only the radiative loss of a perfect absorber with that gap, a film's efficiency would be 9.9%.", "HSE06 can hold up moments and open a false gap in a compound of a 4d or 5d metal that is really a metal, as many ruthenates and molybdates are.", "The remaining notes are on the crystal's structure and ground state.", "The crystal's relaxation began in space group I-4 with 8 atoms in the primitive cell, and didn't keep that symmetry.", "The lowest calculated mixture of competing phases rests on the fitted energy of Mo, with which that metal's compounds are usually off by 0.1 eV for each of its atoms, and seldom by over 0.3. Alloys and other metal-rich compounds of Mo are left out in r²SCAN+U, and one of them might lower the mixture.", "The magnetic order is undecided, since the lowest states are too close to rank with confidence.", "The gap depends on the order: in r²SCAN+U and on the same k-points, another state, with a net moment of 1.0 μB per formula unit, has a gap that is 0.09 eV narrower."]}, "run_times": {"this_property": ["HSE06 single point with band energies, 2 runs (16 atoms, 30 k-points, bands at 5 k-points, spin-polarised): 27 to 69 s each on 16 vCPUs.", "PBEsol+U single point, 2 runs (16 atoms, 8 k-points, spin-polarised): 10 to 12 s each on 4 vCPUs (Intel Xeon).", "PBEsol+U search for the lowest filling of the orbitals (16 atoms, 8 k-points, spin-polarised, light settings): 55 s on 4 vCPUs (Intel Xeon).", "r²SCAN+U single point with independent-particle optics (16 atoms, 128 k-points, 64-point k-mesh for the optics, 138 bands, k·p interpolation between the k-points, spin-polarised): 82 s on 16 vCPUs (Intel Xeon).", "r²SCAN+U single point with independent-particle optics (16 atoms, 128 k-points, 1 k-point for the optics, 36 empty bands, spin-polarised): 38 s on 16 vCPUs (Intel Xeon).", "Together these used 63 vCPU-minutes."]}}